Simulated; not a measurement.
{"material": "amorphous B₁O₀.₉₁N₀.₃₉ on InAs", "family": "amorphous insulators on silicon, germanium and other cubic channels", "design": {"channel": "InAs", "host": "B", "guest": null, "share": 0.3, "nitrogen": 0.3}, "what": "one periodic stack of amorphous B₁O₀.₉₁N₀.₃₉ and InAs(001), with two interfaces", "formula": "In48As40B91N39O90", "method": "A stack is periodic, with two abrupt interfaces on InAs(001), and has no native oxide, interlayer, hydrogen or fixed charge. Both of the channel's faces end in In. The insulator has just enough extra anions to take the electrons of the faces' cut bonds. The insulator was melted and quenched between the faces by the learned potential PET-MAD, with every mass set to 25 u, under restraints that keep the channel whole, its back bonds free of anions, the anions apart and the film unpolarised. Then r²SCAN relaxed it for up to about eight steps at one k-point, with the channel's inner planes held, and lined up the two sides by the potentials at their atoms. The insulator's edges are medians over 6 cells of the glass alone, which PET-MAD quenched and r²SCAN relaxed. They are from PBE0 with 1/ε∞ of exact exchange, in one snapshot of PET-MAD's zero-point and 300 K vibrations. The channel's edges are HSE06's at r²SCAN's lattice, with the valence edge raised as spin–orbit coupling raises r²SCAN's. The code is our DFT code, but for the channel's lattice and spin–orbit shift and the glass's ε∞, which are VASP's.", "check_against_measurements": {"summary": "This method failed its check, against internal photoemission from one group on 12 channels and photoemission from seven groups on silicon. Between channels, a change in the insulator's conduction edge over the channel's valence edge was 0.68 eV off (root mean square), where 0.5 was allowed and predicting no change gives 0.70. A change of insulator was 0.69 eV off for electrons, against 0.64, and 0.87 for holes, against 0.92. Without silica, both were about twice as far off as predicting no change. Against internal photoemission, the conduction edges of insulators other than silica lay 0.5 eV too low on silicon, on average, and 0.5 eV too high on germanium. Barriers for holes were 0.7 eV too high on average, and Al₂O₃'s and HfO₂'s on silicon 0.9 to 2.3 eV too high. Nine of the alloy channels weren't compared, SiGe among them. The channel's gap, which the barrier for electrons subtracts, is unchecked, as are the density, the permittivity and the bonds.", "properties": {}}, "caveats": ["The potential feels no long-range field, and it sets where the ions near the interface end up, and so the interface's dipole. Melting eight pairs again in r²SCAN moved their mean barriers by up to 0.7 eV, and the standard errors leave that out.", "A stack has a gap if r²SCAN gives it over 0.3 eV at its one k-point. The others are averaged in, and the mean is unsound if they are the majority.", "By our own rule, a cell is partly crystallised if its cations' strongest Bragg peak is over half a perfect crystal's. Glassy ones have 0.15 to 0.4 of it, and some lie between.", "The hybrid's gaps of these glasses can miss those of real films by about 2 eV either way. Silica's is 9.9 eV against a measured 8.9 (Afanas'ev and Stesmans, 2000)."], "this_stack": {"electron_barrier_ev": null, "hole_barrier_ev": null, "r2scan_gap_at_one_k_point_ev": 0.052}, "mean_of_all_stacks": {"electron_barrier_ev": null, "hole_barrier_ev": null, "percent_with_a_gap": 10.0}, "partly_crystallised": false, "strongest_bragg_peak_of_the_cations": 0.111, "mean_atom_of_the_channel_faces": {"bonds_to_insulator_anions": 2.188, "bonds_to_insulator_cations": 0.062, "bonds_along_the_face": 0.125, "share_with_under_four_bonds": 0.062}, "largest_force_left_ev_angstrom": 1.276, "quench_ps": 14.1, "structure_from_learned_potential": {"lattice_angstrom": [[12.219, 0.0, 0.0], [0.0, 12.219, 0.0], [0.0, 0.0, 34.917]], "sites_fractional": [["In", 0.0459, 0.0227, 0.4212], ["In", 0.2548, 0.2564, 0.4305], ["In", 0.9897, 0.5329, 0.4345], ["In", 0.263, 0.7152, 0.4409], ["In", 0.5222, 0.0268, 0.4252], ["In", 0.7901, 0.2732, 0.4368], ["In", 0.5466, 0.5472, 0.4319], ["In", 0.774, 0.7163, 0.4534], ["As", 0.1221, 0.3905, 0.3967], ["As", 0.3788, 0.1375, 0.3867], ["As", 0.1518, 0.866, 0.3911], ["As", 0.3864, 0.6242, 0.3908], ["As", 0.637, 0.3801, 0.3968], ["As", 0.8892, 0.1341, 0.3912], ["As", 0.6454, 0.8699, 0.4002], ["As", 0.8623, 0.6388, 0.3889], ["In", 0.011, 0.2622, 0.3479], ["In", 0.255, 0.0039, 0.3465], ["In", 0.0053, 0.7571, 0.3493], ["In", 0.2516, 0.5013, 0.3487], ["In", 0.5109, 0.2617, 0.3478], ["In", 0.7503, 0.9978, 0.3505], ["In", 0.5126, 0.7644, 0.3504], ["In", 0.7511, 0.5012, 0.3477], ["As", 0.125, 0.125, 0.3062], ["As", 0.375, 0.375, 0.3062], ["As", 0.125, 0.625, 0.3062], ["As", 0.375, 0.875, 0.3062], ["As", 0.625, 0.125, 0.3062], ["As", 0.875, 0.375, 0.3062], ["As", 0.625, 0.625, 0.3062], ["As", 0.875, 0.875, 0.3062], ["In", 0.0, 0.0, 0.2625], ["In", 0.25, 0.25, 0.2625], ["In", 0.0, 0.5, 0.2625], ["In", 0.25, 0.75, 0.2625], ["In", 0.5, 0.0, 0.2625], ["In", 0.75, 0.25, 0.2625], ["In", 0.5, 0.5, 0.2625], ["In", 0.75, 0.75, 0.2625], ["As", 0.125, 0.375, 0.2187], ["As", 0.375, 0.125, 0.2187], ["As", 0.125, 0.875, 0.2187], ["As", 0.375, 0.625, 0.2187], ["As", 0.625, 0.375, 0.2187], ["As", 0.875, 0.125, 0.2187], ["As", 0.625, 0.875, 0.2187], ["As", 0.875, 0.625, 0.2187], ["In", 0.0, 0.25, 0.175], ["In", 0.25, 0.0, 0.175], ["In", 0.0, 0.75, 0.175], ["In", 0.25, 0.5, 0.175], ["In", 0.5, 0.25, 0.175], ["In", 0.75, 0.0, 0.175], ["In", 0.5, 0.75, 0.175], ["In", 0.75, 0.5, 0.175], ["As", 0.125, 0.125, 0.1312], ["As", 0.375, 0.375, 0.1312], ["As", 0.125, 0.625, 0.1312], ["As", 0.375, 0.875, 0.1312], ["As", 0.625, 0.125, 0.1312], ["As", 0.875, 0.375, 0.1312], ["As", 0.625, 0.625, 0.1312], ["As", 0.875, 0.875, 0.1312], ["In", 0.9951, 0.0083, 0.0886], ["In", 0.2391, 0.2597, 0.0907], ["In", 0.9963, 0.502, 0.0857], ["In", 0.2476, 0.7537, 0.0859], ["In", 0.5101, 0.9896, 0.0885], ["In", 0.7518, 0.2488, 0.0872], ["In", 0.4968, 0.5065, 0.0884], ["In", 0.7457, 0.7514, 0.0892], ["As", 0.1174, 0.3668, 0.041], ["As", 0.3728, 0.1282, 0.0556], ["As", 0.1243, 0.8913, 0.0455], ["As", 0.3776, 0.6291, 0.042], ["As", 0.631, 0.3893, 0.0449], ["As", 0.8666, 0.1173, 0.0418], ["As", 0.6307, 0.87, 0.0419], ["As", 0.8572, 0.6215, 0.0458], ["In", 0.9705, 0.2551, 0.9984], ["In", 0.2516, 0.0251, 0.0074], ["In", 0.9758, 0.7693, 0.0107], ["In", 0.2572, 0.4894, 0.004], ["In", 0.4801, 0.2683, 0.0184], ["In", 0.8066, 0.9371, 0.0008], ["In", 0.5029, 0.7549, 0.9968], ["In", 0.7221, 0.5231, 0.9945], ["O", 0.1123, 0.8924, 0.7355], ["B", 0.0393, 0.0157, 0.5886], ["B", 0.3116, 0.0845, 0.9293], ["N", 0.2625, 0.7828, 0.839], ["N", 0.3424, 0.1428, 0.8938], ["B", 0.4992, 0.4076, 0.7151], ["B", 0.124, 0.6452, 0.9642], ["N", 0.5894, 0.4054, 0.6149], ["N", 0.0929, 0.8236, 0.4954], ["B", 0.3866, 0.9021, 0.9544], ["N", 0.1682, 0.986, 0.5134], ["O", 0.2955, 0.033, 0.6376], ["B", 0.2024, 0.8703, 0.4955], ["O", 0.0973, 0.6744, 0.4455], ["B", 0.1493, 0.4714, 0.8481], ["B", 0.2598, 0.2437, 0.7674], ["O", 0.6744, 0.0339, 0.583], ["N", 0.0639, 0.6167, 0.5124], ["B", 0.631, 0.7007, 0.5699], ["O", 0.1613, 0.1163, 0.4571], ["N", 0.104, 0.6938, 0.6718], ["B", 0.0861, 0.7938, 0.7534], ["O", 0.4595, 0.1053, 0.8393], ["B", 0.0131, 0.8037, 0.5821], ["N", 0.9154, 0.6792, 0.8975], ["N", 0.3779, 0.9875, 0.7042], ["O", 0.8763, 0.397, 0.9892], ["B", 0.2036, 0.0203, 0.5549], ["O", 0.7344, 0.9422, 0.9492], ["O", 0.1907, 0.5196, 0.5565], ["B", 0.4703, 0.7646, 0.907], ["B", 0.9598, 0.4813, 0.8188], ["B", 0.3487, 0.8538, 0.8549], ["B", 0.786, 0.2048, 0.6732], ["O", 0.3706, 0.912, 0.9931], ["O", 0.1262, 0.0763, 0.5756], ["O", 0.7445, 0.4541, 0.7488], ["B", 0.3421, 0.4231, 0.7526], ["B", 0.0212, 0.6716, 0.7008], ["O", 0.2551, 0.6475, 0.8902], ["O", 0.0312, 0.9124, 0.5732], ["O", 0.9134, 0.4351, 0.8507], ["O", 0.2527, 0.6445, 0.712], ["B", 0.0481, 0.7107, 0.4815], ["B", 0.3019, 0.3596, 0.8205], ["O", 0.298, 0.9843, 0.57], ["B", 0.9126, 0.1461, 0.7746], ["N", 0.9228, 0.6912, 0.4823], ["N", 0.8696, 0.5259, 0.5251], ["O", 0.5, 0.5426, 0.6549], ["B", 0.5919, 0.1942, 0.9366], ["B", 0.4297, 0.9713, 0.7404], ["B", 0.4401, 0.2044, 0.8218], ["N", 0.6094, 0.8285, 0.5867], ["B", 0.0595, 0.6762, 0.6335], ["O", 0.0906, 0.7362, 0.872], ["B", 0.3504, 0.2228, 0.5048], ["O", 0.3258, 0.2849, 0.6404], ["B", 0.0582, 0.4169, 0.9109], ["B", 0.7345, 0.2404, 0.8834], ["O", 0.003, 0.2677, 0.6914], ["O", 0.0734, 0.4864, 0.8199], ["B", 0.8366, 0.361, 0.8631], ["O", 0.8918, 0.4042, 0.4683], ["O", 0.1091, 0.6486, 0.0017], ["B", 0.4813, 0.4261, 0.895], ["B", 0.6861, 0.9176, 0.5777], ["O", 0.4367, 0.8166, 0.8738], ["O", 0.5931, 0.6199, 0.9675], ["O", 0.4498, 0.1972, 0.5215], ["B", 0.7253, 0.7005, 0.7339], ["O", 0.114, 0.0107, 0.8366], ["B", 0.6658, 0.517, 0.733], ["N", 0.5094, 0.6822, 0.7598], ["N", 0.7501, 0.6746, 0.5581], ["B", 0.3818, 0.7896, 0.6407], ["B", 0.7085, 0.9008, 0.7373], ["N", 0.1306, 0.4905, 0.8897], ["N", 0.3978, 0.3438, 0.9077], ["O", 0.9754, 0.2485, 0.602], ["B", 0.2631, 0.3598, 0.6188], ["O", 0.3436, 0.975, 0.9284], ["N", 0.5508, 0.4885, 0.7382], ["B", 0.8441, 0.2136, 0.5249], ["B", 0.8434, 0.6646, 0.8644], ["B", 0.6662, 0.004, 0.9291], ["B", 0.8569, 0.4619, 0.753], ["O", 0.7103, 0.9772, 0.8285], ["N", 0.3151, 0.7373, 0.7702], ["B", 0.5259, 0.6246, 0.6294], ["O", 0.5022, 0.246, 0.9572], ["O", 0.0205, 0.72, 0.736], ["B", 0.296, 0.496, 0.5677], ["B", 0.079, 0.9877, 0.7237], ["B", 0.1977, 0.0901, 0.4925], ["O", 0.0852, 0.7528, 0.6058], ["O", 0.9892, 0.591, 0.6278], ["O", 0.2539, 0.4425, 0.8404], ["O", 0.4451, 0.0532, 0.4765], ["N", 0.6347, 0.6372, 0.4716], ["O", 0.6001, 0.1713, 0.737], ["B", 0.0609, 0.303, 0.6125], ["O", 0.728, 0.1418, 0.8633], ["O", 0.8618, 0.6829, 0.8277], ["O", 0.6472, 0.9851, 0.7225], ["B", 0.5553, 0.6553, 0.5011], ["B", 0.5178, 0.1508, 0.7623], ["O", 0.2589, 0.6086, 0.5007], ["B", 0.2188, 0.7044, 0.6812], ["O", 0.8976, 0.1686, 0.4929], ["O", 0.2354, 0.1493, 0.7606], ["B", 0.1665, 0.5795, 0.5242], ["O", 0.2951, 0.8397, 0.4803], ["O", 0.9783, 0.2113, 0.7564], ["O", 0.521, 0.6646, 0.9043], ["N", 0.4105, 0.8868, 0.6169], ["O", 0.6475, 0.9833, 0.8912], ["B", 0.5422, 0.439, 0.6505], ["B", 0.8191, 0.768, 0.5621], ["N", 0.3599, 0.5381, 0.7581], ["O", 0.1274, 0.7699, 0.7883], ["O", 0.3237, 0.4353, 0.5985], ["B", 0.6315, 0.4952, 0.5924], ["B", 0.9496, 0.2537, 0.9131], ["B", 0.4193, 0.3233, 0.9478], ["O", 0.26, 0.1276, 0.9599], ["O", 0.9646, 0.055, 0.6132], ["B", 0.655, 0.0949, 0.7156], ["O", 0.3721, 0.3657, 0.9801], ["O", 0.3828, 0.5348, 0.5464], ["O", 0.9661, 0.9841, 0.4901], ["B", 0.9452, 0.6091, 0.5106], ["O", 0.6097, 0.0863, 0.5107], ["B", 0.2093, 0.9873, 0.8424], ["B", 0.8627, 0.4197, 0.5065], ["B", 0.5953, 0.2885, 0.6044], ["B", 0.8424, 0.63, 0.7929], ["O", 0.4564, 0.0604, 0.7623], ["B", 0.5117, 0.8243, 0.6087], ["O", 0.8338, 0.1729, 0.6389], ["O", 0.7769, 0.016, 0.4858], ["O", 0.286, 0.7671, 0.6585], ["N", 0.5148, 0.2142, 0.6182], ["B", 0.3648, 0.587, 0.5129], ["O", 0.5192, 0.4838, 0.9275], ["B", 0.3782, 0.0697, 0.8631], ["B", 0.3377, 0.0114, 0.6721], ["N", 0.8276, 0.5418, 0.9474], ["B", 0.683, 0.0817, 0.4815], ["N", 0.1516, 0.3507, 0.6172], ["N", 0.5988, 0.6071, 0.5983], ["O", 0.9299, 0.748, 0.5663], ["O", 0.9381, 0.602, 0.6927], ["B", 0.7788, 0.5583, 0.5498], ["N", 0.8938, 0.5249, 0.7873], ["O", 0.6662, 0.1379, 0.4485], ["N", 0.0473, 0.0794, 0.7107], ["N", 0.3196, 0.9692, 0.8517], ["B", 0.4999, 0.1111, 0.5031], ["O", 0.6528, 0.2567, 0.9142], ["N", 0.5279, 0.4355, 0.8587], ["B", 0.6954, 0.0373, 0.861], ["B", 0.8781, 0.0551, 0.4914], ["B", 0.9255, 0.1586, 0.6199], ["O", 0.7864, 0.8771, 0.5646], ["O", 0.5575, 0.6975, 0.536], ["O", 0.4475, 0.6154, 0.4887], ["O", 0.9311, 0.4285, 0.661], ["N", 0.8441, 0.0845, 0.7911], ["B", 0.0253, 0.7076, 0.9023], ["N", 0.8538, 0.2777, 0.8915], ["B", 0.3623, 0.2573, 0.8825], ["N", 0.7233, 0.3454, 0.8541], ["O", 0.9573, 0.1913, 0.9449], ["B", 0.9059, 0.4629, 0.9593], ["B", 0.3375, 0.9711, 0.6071], ["B", 0.4321, 0.7655, 0.763], ["O", 0.4534, 0.8746, 0.7571], ["B", 0.9506, 0.5352, 0.6605], ["O", 0.6056, 0.0887, 0.947], ["B", 0.2008, 0.7224, 0.867], ["B", 0.1997, 0.5656, 0.9085], ["O", 0.3963, 0.3685, 0.724], ["O", 0.6916, 0.6116, 0.7135], ["N", 0.8156, 0.3259, 0.5278], ["B", 0.478, 0.5732, 0.7537], ["O", 0.2613, 0.1541, 0.5153], ["O", 0.0685, 0.7123, 0.9396], ["O", 0.7144, 0.127, 0.6852], ["B", 0.304, 0.6376, 0.747], ["B", 0.5474, 0.5915, 0.9323], ["N", 0.6813, 0.2542, 0.5777], ["B", 0.2369, 0.7675, 0.7984], ["O", 0.7567, 0.6125, 0.8839], ["N", 0.4501, 0.8102, 0.9435], ["O", 0.7072, 0.802, 0.7189], ["O", 0.7824, 0.6869, 0.7676], ["O", 0.3354, 0.3035, 0.4795], ["O", 0.4945, 0.2306, 0.7893], ["B", 0.916, 0.353, 0.6942], ["B", 0.4215, 0.2479, 0.6305], ["B", 0.7361, 0.3486, 0.5583], ["N", 0.3621, 0.277, 0.8405], ["O", 0.8104, 0.2961, 0.6923], ["O", 0.9277, 0.4113, 0.7303], ["N", 0.48, 0.7309, 0.633], ["B", 0.013, 0.1881, 0.7177], ["B", 0.0561, 0.9303, 0.5037], ["N", 0.7136, 0.4657, 0.5645], ["B", 0.715, 0.1359, 0.5716], ["O", 0.8131, 0.1338, 0.5502], ["O", 0.0449, 0.3124, 0.9002], ["O", 0.2029, 0.5702, 0.9495], ["B", 0.8306, 0.6092, 0.915], ["N", 0.2832, 0.3499, 0.7789], ["B", 0.7739, 0.9955, 0.7968], ["O", 0.5431, 0.3704, 0.6812], ["O", 0.7684, 0.9138, 0.7694], ["O", 0.0105, 0.4563, 0.9439], ["B", 0.6271, 0.3991, 0.8536]]}, "structure_after_r2scan": {"lattice_angstrom": [[12.219, 0.0, 0.0], [0.0, 12.219, 0.0], [0.0, 0.0, 34.917]], "sites_fractional": [["In", 0.0382, 0.9931, 0.4289], ["In", 0.247, 0.234, 0.434], ["In", 0.9841, 0.5169, 0.4359], ["In", 0.2632, 0.6871, 0.4439], ["In", 0.5153, 0.0157, 0.4225], ["In", 0.7888, 0.2467, 0.4384], ["In", 0.5385, 0.5241, 0.4299], ["In", 0.7709, 0.6868, 0.4572], ["As", 0.1207, 0.3773, 0.3993], ["As", 0.3719, 0.13, 0.3856], ["As", 0.1495, 0.8491, 0.3934], ["As", 0.3851, 0.6157, 0.3897], ["As", 0.6402, 0.3623, 0.3968], ["As", 0.8941, 0.1154, 0.3925], ["As", 0.643, 0.8606, 0.4001], ["As", 0.86, 0.6294, 0.3896], ["In", 0.0062, 0.2542, 0.3496], ["In", 0.2438, 0.9927, 0.348], ["In", 0.0005, 0.7518, 0.3503], ["In", 0.2453, 0.4938, 0.3499], ["In", 0.5064, 0.2567, 0.3483], ["In", 0.7469, 0.993, 0.3513], ["In", 0.5095, 0.7609, 0.3506], ["In", 0.7462, 0.4954, 0.3486], ["As", 0.125, 0.125, 0.3062], ["As", 0.375, 0.375, 0.3062], ["As", 0.125, 0.625, 0.3062], ["As", 0.375, 0.875, 0.3062], ["As", 0.625, 0.125, 0.3062], ["As", 0.875, 0.375, 0.3062], ["As", 0.625, 0.625, 0.3062], ["As", 0.875, 0.875, 0.3062], ["In", 0.0, 0.0, 0.2625], ["In", 0.25, 0.25, 0.2625], ["In", 0.0, 0.5, 0.2625], ["In", 0.25, 0.75, 0.2625], ["In", 0.5, 0.0, 0.2625], ["In", 0.75, 0.25, 0.2625], ["In", 0.5, 0.5, 0.2625], ["In", 0.75, 0.75, 0.2625], ["As", 0.125, 0.375, 0.2187], ["As", 0.375, 0.125, 0.2187], ["As", 0.125, 0.875, 0.2187], ["As", 0.375, 0.625, 0.2187], ["As", 0.625, 0.375, 0.2187], ["As", 0.875, 0.125, 0.2187], ["As", 0.625, 0.875, 0.2187], ["As", 0.875, 0.625, 0.2187], ["In", 0.0, 0.25, 0.175], ["In", 0.25, 0.0, 0.175], ["In", 0.0, 0.75, 0.175], ["In", 0.25, 0.5, 0.175], ["In", 0.5, 0.25, 0.175], ["In", 0.75, 0.0, 0.175], ["In", 0.5, 0.75, 0.175], ["In", 0.75, 0.5, 0.175], ["As", 0.125, 0.125, 0.1312], ["As", 0.375, 0.375, 0.1312], ["As", 0.125, 0.625, 0.1312], ["As", 0.375, 0.875, 0.1312], ["As", 0.625, 0.125, 0.1312], ["As", 0.875, 0.375, 0.1312], ["As", 0.625, 0.625, 0.1312], ["As", 0.875, 0.875, 0.1312], ["In", 0.9939, 0.0089, 0.0871], ["In", 0.2369, 0.2615, 0.0897], ["In", 0.9954, 0.5016, 0.0853], ["In", 0.2472, 0.7548, 0.0854], ["In", 0.5082, 0.992, 0.0874], ["In", 0.7494, 0.2504, 0.0861], ["In", 0.4957, 0.5073, 0.0874], ["In", 0.7439, 0.7542, 0.0882], ["As", 0.1121, 0.3667, 0.0399], ["As", 0.3703, 0.1301, 0.0546], ["As", 0.1232, 0.8896, 0.0442], ["As", 0.3742, 0.6296, 0.0412], ["As", 0.6292, 0.3911, 0.0432], ["As", 0.8612, 0.1167, 0.0405], ["As", 0.6306, 0.8748, 0.0406], ["As", 0.8595, 0.6247, 0.0461], ["In", 0.9593, 0.2604, 0.9965], ["In", 0.2504, 0.0259, 0.0058], ["In", 0.9744, 0.7701, 0.0075], ["In", 0.2449, 0.4968, 0.0029], ["In", 0.4714, 0.2753, 0.0172], ["In", 0.8073, 0.9357, 0.9966], ["In", 0.4999, 0.7567, 0.9965], ["In", 0.7241, 0.5296, 0.9939], ["O", 0.1154, 0.8943, 0.7352], ["B", 0.0315, 0.9921, 0.5827], ["B", 0.3091, 0.0877, 0.9285], ["N", 0.2699, 0.7807, 0.8354], ["N", 0.3378, 0.1452, 0.8929], ["B", 0.4931, 0.3957, 0.7148], ["B", 0.1242, 0.6472, 0.9596], ["N", 0.581, 0.3706, 0.6151], ["N", 0.0872, 0.7928, 0.4994], ["B", 0.3881, 0.9057, 0.9541], ["N", 0.1663, 0.956, 0.5159], ["O", 0.2936, 0.0057, 0.637], ["B", 0.1936, 0.8405, 0.4973], ["O", 0.0979, 0.6518, 0.4472], ["B", 0.1383, 0.4692, 0.8457], ["B", 0.251, 0.2418, 0.7634], ["O", 0.6652, 0.9979, 0.5819], ["N", 0.0622, 0.58, 0.5129], ["B", 0.6232, 0.6644, 0.5693], ["O", 0.1591, 0.0897, 0.4598], ["N", 0.0911, 0.7003, 0.671], ["B", 0.0878, 0.7942, 0.7512], ["O", 0.4563, 0.1079, 0.8388], ["B", 0.9955, 0.7866, 0.575], ["N", 0.9176, 0.684, 0.8936], ["N", 0.3767, 0.9683, 0.7042], ["O", 0.8737, 0.4083, 0.989], ["B", 0.21, 0.988, 0.5556], ["O", 0.7292, 0.9523, 0.9464], ["O", 0.1864, 0.4691, 0.5534], ["B", 0.471, 0.7669, 0.9066], ["B", 0.9495, 0.4809, 0.8159], ["B", 0.3523, 0.8548, 0.8535], ["B", 0.7859, 0.1961, 0.6708], ["O", 0.3722, 0.9149, 0.9929], ["O", 0.1311, 0.036, 0.5784], ["O", 0.7447, 0.46, 0.7389], ["B", 0.3308, 0.418, 0.7501], ["B", 0.0101, 0.6755, 0.7008], ["O", 0.2526, 0.6418, 0.8847], ["O", 0.0086, 0.8961, 0.5575], ["O", 0.9004, 0.4441, 0.8486], ["O", 0.2322, 0.6452, 0.7136], ["B", 0.0478, 0.6816, 0.4842], ["B", 0.291, 0.3576, 0.8182], ["O", 0.3068, 0.9563, 0.5698], ["B", 0.9006, 0.1326, 0.7676], ["N", 0.9221, 0.6518, 0.4823], ["N", 0.8663, 0.49, 0.5265], ["O", 0.4857, 0.5095, 0.6529], ["B", 0.5819, 0.2067, 0.9365], ["B", 0.4354, 0.9604, 0.7386], ["B", 0.4296, 0.2034, 0.8202], ["N", 0.6028, 0.7917, 0.5849], ["B", 0.0434, 0.6854, 0.6334], ["O", 0.0941, 0.7431, 0.8681], ["B", 0.3476, 0.1911, 0.507], ["O", 0.3124, 0.2434, 0.6408], ["B", 0.05, 0.4203, 0.9095], ["B", 0.7145, 0.2561, 0.8802], ["O", 0.01, 0.2658, 0.6858], ["O", 0.0628, 0.4824, 0.8173], ["B", 0.8199, 0.3755, 0.8613], ["O", 0.8842, 0.3743, 0.4686], ["O", 0.1085, 0.6478, 0.9973], ["B", 0.4633, 0.4331, 0.895], ["B", 0.6773, 0.8819, 0.5761], ["O", 0.4389, 0.8181, 0.8732], ["O", 0.5892, 0.6191, 0.9675], ["O", 0.4486, 0.1611, 0.5217], ["B", 0.7217, 0.7072, 0.7321], ["O", 0.1244, 0.0071, 0.8243], ["B", 0.656, 0.5193, 0.7309], ["N", 0.5012, 0.6654, 0.7663], ["N", 0.7419, 0.639, 0.5566], ["B", 0.3776, 0.7646, 0.6395], ["B", 0.7001, 0.9067, 0.7349], ["N", 0.1224, 0.4903, 0.8872], ["N", 0.3818, 0.349, 0.9066], ["O", 0.0021, 0.2108, 0.6147], ["B", 0.2514, 0.3272, 0.6221], ["O", 0.3481, 0.9805, 0.9283], ["N", 0.5437, 0.4797, 0.7379], ["B", 0.835, 0.1796, 0.5244], ["B", 0.84, 0.6657, 0.8623], ["B", 0.6618, 0.0245, 0.9302], ["B", 0.855, 0.4602, 0.7485], ["O", 0.6983, 0.9868, 0.8304], ["N", 0.3265, 0.7364, 0.7663], ["B", 0.5125, 0.5898, 0.627], ["O", 0.4894, 0.2533, 0.9562], ["O", 0.0114, 0.728, 0.7351], ["B", 0.2913, 0.4433, 0.5647], ["B", 0.0809, 0.9841, 0.7188], ["B", 0.1947, 0.0599, 0.4952], ["O", 0.0613, 0.7657, 0.6051], ["O", 0.9756, 0.5988, 0.6277], ["O", 0.2434, 0.4414, 0.8377], ["O", 0.4324, 0.0305, 0.4729], ["N", 0.6265, 0.6134, 0.47], ["O", 0.5853, 0.1675, 0.735], ["B", 0.0601, 0.2851, 0.6344], ["O", 0.7094, 0.1629, 0.857], ["O", 0.8513, 0.678, 0.8249], ["O", 0.6551, 0.9921, 0.7151], ["B", 0.5484, 0.6197, 0.5005], ["B", 0.5061, 0.1437, 0.7608], ["O", 0.256, 0.5674, 0.4997], ["B", 0.2057, 0.7012, 0.6806], ["O", 0.8925, 0.1367, 0.4929], ["O", 0.2278, 0.1496, 0.7532], ["B", 0.1637, 0.5363, 0.5231], ["O", 0.2884, 0.8112, 0.4824], ["O", 0.9676, 0.1917, 0.7472], ["O", 0.5216, 0.667, 0.9042], ["N", 0.4155, 0.863, 0.6184], ["O", 0.6329, 0.0152, 0.8926], ["B", 0.5345, 0.4079, 0.6504], ["B", 0.8085, 0.7335, 0.5589], ["N", 0.3506, 0.5341, 0.7556], ["O", 0.1392, 0.7594, 0.7834], ["O", 0.3163, 0.3812, 0.595], ["B", 0.6241, 0.4596, 0.5924], ["B", 0.9287, 0.2649, 0.9112], ["B", 0.4046, 0.3293, 0.9468], ["O", 0.2524, 0.1287, 0.9584], ["O", 0.9532, 0.0237, 0.6061], ["B", 0.6436, 0.1022, 0.7105], ["O", 0.3587, 0.3705, 0.9795], ["O", 0.3791, 0.4815, 0.5433], ["O", 0.9653, 0.955, 0.49], ["B", 0.944, 0.5708, 0.5123], ["O", 0.5999, 0.0394, 0.5073], ["B", 0.2153, 0.9867, 0.8365], ["B", 0.8559, 0.3856, 0.5073], ["B", 0.5858, 0.2534, 0.6046], ["B", 0.8371, 0.6276, 0.7897], ["O", 0.4537, 0.0468, 0.7623], ["B", 0.5053, 0.7902, 0.6067], ["O", 0.8457, 0.1314, 0.6453], ["O", 0.7735, 0.9842, 0.4831], ["O", 0.2806, 0.7509, 0.6577], ["N", 0.5032, 0.1809, 0.6173], ["B", 0.3612, 0.5391, 0.5111], ["O", 0.5036, 0.4876, 0.9277], ["B", 0.3764, 0.071, 0.863], ["B", 0.3358, 0.9897, 0.6718], ["N", 0.8338, 0.5576, 0.9479], ["B", 0.6793, 0.0502, 0.4805], ["N", 0.1454, 0.3489, 0.6308], ["N", 0.5916, 0.5718, 0.5978], ["O", 0.9223, 0.7187, 0.5603], ["O", 0.9297, 0.6017, 0.6932], ["B", 0.7722, 0.5223, 0.5501], ["N", 0.8854, 0.5217, 0.7835], ["O", 0.665, 0.1206, 0.4504], ["N", 0.0486, 0.0692, 0.7004], ["N", 0.3206, 0.9688, 0.8511], ["B", 0.4926, 0.0758, 0.5012], ["O", 0.6296, 0.2661, 0.9096], ["N", 0.508, 0.4487, 0.8584], ["B", 0.6809, 0.057, 0.86], ["B", 0.8742, 0.0227, 0.4913], ["B", 0.9353, 0.1252, 0.6242], ["O", 0.7769, 0.8425, 0.5616], ["O", 0.5471, 0.6574, 0.5357], ["O", 0.4439, 0.5715, 0.4869], ["O", 0.9313, 0.4295, 0.6597], ["N", 0.8306, 0.0805, 0.7874], ["B", 0.0273, 0.7133, 0.8982], ["N", 0.8326, 0.292, 0.8897], ["B", 0.3524, 0.2601, 0.8812], ["N", 0.7057, 0.3667, 0.8519], ["O", 0.9322, 0.2017, 0.9429], ["B", 0.9081, 0.4746, 0.9595], ["B", 0.3419, 0.9453, 0.6074], ["B", 0.443, 0.7633, 0.7605], ["O", 0.48, 0.8629, 0.752], ["B", 0.9445, 0.5377, 0.6603], ["O", 0.6131, 0.1092, 0.9518], ["B", 0.2026, 0.7217, 0.863], ["B", 0.1964, 0.5636, 0.9046], ["O", 0.3869, 0.3652, 0.7218], ["O", 0.6625, 0.6236, 0.716], ["N", 0.8063, 0.2915, 0.5274], ["B", 0.4696, 0.5587, 0.7541], ["O", 0.258, 0.1242, 0.5182], ["O", 0.0697, 0.7167, 0.9357], ["O", 0.6885, 0.1491, 0.6792], ["B", 0.298, 0.6346, 0.7445], ["B", 0.5414, 0.5928, 0.9325], ["N", 0.674, 0.2187, 0.5783], ["B", 0.2458, 0.7658, 0.7957], ["O", 0.7554, 0.6185, 0.8842], ["N", 0.4484, 0.812, 0.943], ["O", 0.7066, 0.8078, 0.7161], ["O", 0.7863, 0.6894, 0.763], ["O", 0.3313, 0.2746, 0.4827], ["O", 0.4769, 0.2256, 0.786], ["B", 0.9173, 0.3504, 0.6915], ["B", 0.4092, 0.2128, 0.6296], ["B", 0.7278, 0.3133, 0.5586], ["N", 0.3528, 0.2768, 0.8388], ["O", 0.8167, 0.2903, 0.6867], ["O", 0.9276, 0.4011, 0.7285], ["N", 0.4645, 0.6947, 0.6282], ["B", 0.0132, 0.1755, 0.7101], ["B", 0.0453, 0.8977, 0.5148], ["N", 0.7056, 0.4303, 0.5642], ["B", 0.7063, 0.1005, 0.5715], ["O", 0.8022, 0.0985, 0.5486], ["O", 0.0255, 0.3183, 0.8981], ["O", 0.2032, 0.5724, 0.9454], ["B", 0.8343, 0.6188, 0.9137], ["N", 0.2724, 0.3472, 0.7766], ["B", 0.7553, 0.9983, 0.7967], ["O", 0.5422, 0.3498, 0.6834], ["O", 0.7345, 0.9142, 0.7713], ["O", 0.0117, 0.4602, 0.9441], ["B", 0.6082, 0.4166, 0.8523]]}, "definitions": "The barrier for holes is the channel's valence edge less the insulator's, and that for electrons is the insulator's conduction edge less the channel's. By our own rule, the glass's valence edge passes over one filled level for every 20 anions, which in oxides usually puts it 0.2 to 0.7 eV under the highest, and with nitrogen can put it further. Its conduction edge passes over up to as many empty levels that are spread over fewer than ten atoms.", "notes_on_the_results": {"why_null": "Most of this design's stacks have no gap, so charge can cross their interfaces and pin the line-up. The mean barriers are left null, as are those of each stack with no gap."}, "run_times": ["r²SCAN and HSE06 on the channel's crystal in our DFT code (8 atoms): 52 s on 16 vCPUs (AMD EPYC).", "melt, quench and vibrations of the glass with PET-MAD, 6 runs (136 atoms): 3,403 to 3,578 s each on 4 vCPUs (AMD EPYC).", "r²SCAN relaxation of the glass in our DFT code, 6 runs (136 atoms): 225 to 454 s each on 16 vCPUs (AMD EPYC).", "levels of the glass in our DFT code, once with HSE06 and twice with dielectric-dependent PBE0, 6 runs (136 atoms): 219 to 426 s each on 16 vCPUs (AMD EPYC, Intel Xeon).", "melt and quench of the insulator on the channel with PET-MAD, 10 runs (308 atoms): 629 to 2,347 s each on 16 vCPUs (AMD EPYC, Intel Xeon).", "r²SCAN relaxation of the stack in our DFT code, 10 runs (308 atoms): 593 to 1,280 s each on 16 vCPUs (Intel Xeon)."]}